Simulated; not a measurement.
{"formula": "BaZn2As2", "space_group": "P-3m1", "property": "Bader charges", "method": {"name": "r²SCAN, with Bader's analysis of the density", "program": "our DFT code", "known_error": "In our tests on over 100 crystals, our DFT code's and VASP's mean charges of an element differed by 0.01 e in the median, and by about 0.3 e at most, in perchlorates, where our DFT code's match a calculation with all the electrons."}, "notes": ["A Bader charge is not an oxidation state: in a salt it's usually smaller, and in an alloy it also counts how the atoms share the space.", "Our own script averages the atoms' charges, and gives any maximum of the density on a bond between two like atoms of a non-metal or metalloid to those atoms."], "values": {"mean_charges_e": {"Ba": 1.31, "Zn": 0.55, "As": -1.2}, "mean_basin_volumes_Å3": {"Ba": 27.0, "Zn": 16.2, "As": 30.6}}, "structure": {"cell": {"a": 4.279, "c": 7.594}, "sites": [["Ba", "1a", 0, 0, 0], ["Zn", "2d", "1/3", "2/3", 0.3753], ["As", "2d", "1/3", "2/3", 0.7156]], "relaxed_in": "r²SCAN", "starting_structure": "a calculated one from the Open Quantum Materials Database"}, "ground_state": {"method": "r²SCAN", "program": "our DFT code", "energy_above_hull_meV_per_atom": 39, "magnetic_order": "none"}, "notes_on_the_results": {"notes": ["The remaining notes are on the crystal's structure and ground state.", "The crystal lies 39 meV per atom above another structure of this formula, a measured one (COD 7221354) in space group Pnma.", "At its size, the gap in r²SCAN is typically 20 to 40% too narrow, by our tests, and can be under half the real one."]}, "run_times": {"this_property": ["Our DFT code, r²SCAN single point with Bader charges (5 atoms, 375 k-points): 9 s on 4 vCPUs (Intel Xeon)."]}}